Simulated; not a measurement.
{"film": "amorphous In–Ga–Zn oxide (In:Ga:Zn = 2:2:1)", "defect": "one added H", "method": "Plane-wave PAW DFT in VASP 6.6.1, with the potentials In_d, Ga_d_GW, Zn, O and H, at 450 eV, in a periodic amorphous cell of about 72 metal atoms, made self-consistent at the one k-point (¼, ¼, ¼). Each run begins with a rough one in PBEsol, which in a charged cell gives a BRMIX warning, as it starts from neutral atoms. Every run is a single point at a structure that r²SCAN relaxed in our DFT code, in a cell that a learned potential had quenched. A defect's structure is a minimum from a search about one site. It needn't be the lowest there, nor its charge the stable one. The cell has one defect for about 100 O, and a uniform background cancels any charge. Its O are matched to the perfect film's by the least movement, which also names any vacant site, and a distance from the defect is from the nearest of that site and its H. r²SCAN and LAK are meta-GGAs, and HSE06 is a screened hybrid. A shift is a core electron's binding energy, as XPS sees it, less its element's mean in the perfect cell. An initial-state shift has no hole, and is that of the depth of r²SCAN's 1s level, for the metals too. A shift with the hole comes from the cost in total energy of taking an electron from one atom's O 1s, In 3d, Ga 2p or Zn 2p shell and out of the cell, while the valence electrons relax, without spin, and the atoms and the other core electrons are held. That cost less the 1s level's depth is set against its mean over eight O, or two atoms of that metal, drawn at random from the perfect cell, and the difference is added to the initial-state shift. A defect's cell is aligned with the perfect one on the levels of the half of the atoms that lie furthest from the defect. The atoms described are any hydroxyl's O, the nearest metal to any H on metal and, where electrons are trapped, the nearby metal or pair of metals whose spheres gain most s electrons in r²SCAN. Beside an H, those must also match the metals that hold the electrons in our DFT code. If that leaves no O or no metal, the most changed one is added, which is that within 4 Å whose 1s level the defect moves most, up or down. In, Ga and Zn count as bonded to O within 2.65, 2.35 and 2.5 Å, and to H within 2.45, 2.2 and 2.25, and H to O within 1.3.", "film's_making": "The film is modelled by 8 cubic, periodic and stoichiometric cells of 168 atoms, with no surface and no hydrogen of their own. A learned potential cooled each from a melt, at 10 K/ps from 1,900 to 700 K, at no pressure. r²SCAN relaxed the cells to zero pressure, though a cube keeps a shear stress of about 1 GPa, and aged them: it put a vacancy (neutral, and +2) or a proton at each O, or a hydride beside each metal atom, relaxed, undid that and relaxed again, and kept any form that was over 0.04 eV lower with no O–O or metal–metal bond. A wider search can still find lower ones. A sputtered or ALD film isn't made so, and its structure may differ.", "known_errors": "An initial-state shift can have the wrong sign beside a defect: in our first 450 or so defects, r²SCAN's hole added 0.4 to 1.0 eV at a hydroxyl, and took 0.3 to 1.0 eV from a metal with trapped electrons, 0.2 ± 0.1 from a hydride's metal and 0.1 ± 0.2 from an O beside a vacancy. Beside a charged defect that was alone, with no free carriers, the shifts would be roughly 0.2 eV higher for each positive charge and lower for each negative one, which can be 100% of them, and that isn't added. The few drawn atoms leave the zero of the shifts with a hole unsure by about 0.04 eV, or 8% of a shift of 0.5 eV. In five defects' cells, a cutoff of 600 eV or four k-points moved r²SCAN's shifts by at most 0.01 eV, or 2% of their mean size. Between gases, such shifts were within about 5% of those of PySCF with all electrons, though each metal had only two or three gases. No larger cell was tried, and no second code has repeated a film.", "lab_check": "Against hydroxyls' measured O 1s shifts in eight crystalline hydroxides and oxyhydroxides, r²SCAN's were 14% (0.16 eV) off on average, mostly too small, which passes our bar of 25%. LAK's and HSE06's were 12% off. In amorphous InGaZnO₄, ZnGa₂O₄ and ZnAl₂O₄, seven separations of O 1s from a metal's line, less the same in that metal's own oxide, were 92% (0.23 eV) off in r²SCAN, which misses that bar, though the sources themselves scatter by 0.1 to 0.3 eV. The shifts of metal–metal bonds in GaSe and InSe had the right sign and were 33% too small, but are too few for a test. No shift at a vacancy or a hydride was checked.", "series": "XPS shifts: added H atoms in amorphous In–Ga–Zn oxide (In:Ga:Zn = 2:2:1)", "cell": {"name": "cell 3, site 160", "atoms_with_no_defect": "In28 Ga28 Zn14 O98", "side_Å": 12.84, "film's_density_g/cm³": 5.88}, "charge": "−1", "hydrogen_is": "H on metal", "atoms_within_4_Å_of_the_defect_or_described_below,_by_their_numbers_in_this_cell,_xyz_in_Å": "H 168: 0.00 0.00 0.00; Ga 31: -0.92 -0.10 -1.52; In 26: 1.79 0.87 -0.36; O 71: 0.82 0.53 -2.24; O 128: -2.35 -0.60 -0.38; O 160: -1.05 1.95 -1.24; O 95: 1.62 0.97 1.70; O 101: 2.36 -1.27 0.01; O 153: -0.22 -2.02 -1.75; In 25: -2.04 -0.42 1.74; O 155: -0.51 -1.77 2.17; In 7: 1.53 -0.99 2.37; Ga 48: 1.60 -2.12 -1.48; O 109: -1.41 1.46 2.45; In 8: 0.38 2.47 2.42; Ga 54: 0.16 2.66 -2.50; O 75: 1.75 2.99 -1.20; O 131: -2.08 -0.36 -3.09; Ga 53: -2.53 2.91 -0.79; Zn 67: -2.94 -2.63 -0.34", "about_this_form": ["This form came from a search for H on metal, which usually isn't the lowest at this charge: in r²SCAN a hydroxyl beside a metal–metal bond is often lower."], "atoms": [{"line": "O 1s of atom 160", "is": "the most changed O within 4 Å", "neighbours_(and_how_many_O_each_metal_has)": "Ga at 1.82 Å (4 O), Ga at 1.88 Å (6 O), Ga at 2.07 Å (5 O)", "from_the_defect_Å": 2.54, "in_the_perfect_film": "Ga at 1.85 Å (4 O), Ga at 1.87 Å (5 O), Ga at 2.07 Å (5 O)", "moved_from_there_Å": 0.09, "initial-state_shift_in_r²SCAN_eV": -0.33, "of_which_the_change_from_the_perfect_film_eV": -0.47, "shift_with_the_hole_eV": {"r²SCAN": -0.07, "LAK": -0.06, "HSE06": -0.08}}, {"line": "Ga 2p of atom 31", "is": "the nearest metal to an H on metal", "neighbours": "O at 1.89, 1.97, 1.99, 2.06 and 2.07 Å; H at 1.78 Å; nearest metal In at 3.10 Å", "from_the_defect_Å": 1.78, "in_the_perfect_film": "O at 1.85, 1.88, 1.92, 2.05 and 2.07 Å; nearest metal Ga at 3.19 Å", "moved_from_there_Å": 0.19, "initial-state_shift_in_r²SCAN_eV": -0.2, "of_which_the_change_from_the_perfect_film_eV": -0.4, "shift_with_the_hole_eV": {"r²SCAN": -0.4, "LAK": -0.37, "HSE06": -0.42}}], "other_atoms_within_4_Å": {"columns": "the atom (and its neighbours), its distance from the defect in Å, its initial-state shift in r²SCAN, and the change in that from the perfect film, in eV", "rows": ["In 26 (5 O and 1 H, was 5 O) 2.02 0.03 -0.19", "O 71 (In2Ga2, was In2Ga) 2.44 -0.12 -0.47", "O 128 (In2GaZn) 2.45 -0.09 -0.13", "O 95 (In3) 2.54 -0.02 -0.12", "O 101 (In3Ga) 2.68 0.02 -0.02", "O 153 (Ga3) 2.68 0.01 -0.03", "In 25 (6 O) 2.71 0.10 0.11", "O 155 (In2GaZn) 2.85 0.22 0.11", "In 7 (6 O) 2.99 0.29 0.11", "Ga 48 (4 O) 3.04 0.11 0.01", "O 109 (In2Ga) 3.18 -0.21 0.13", "In 8 (5 O) 3.48 0.00 0.07", "Ga 54 (6 O, was 5 O) 3.65 -0.32 -0.34", "O 75 (In2Ga2) 3.67 0.26 -0.31", "O 131 (InGa2) 3.74 -0.03 -0.25", "Ga 53 (4 O) 3.94 -0.36 -0.20", "Zn 67 (5 O) 3.96 -0.14 -0.07"]}, "initial-state_shifts_in_r²SCAN_of_the_cell's_98_O": {"mean_change_from_the_perfect_film_of_the_10_within_4_Å_eV": -0.16, "greatest_eV": {"here": 1.01, "at_the_same_sites_in_the_perfect_film": 0.97}, "number_over_+0.8_eV": {"here": 1, "at_the_same_sites_in_the_perfect_film": 1}}, "rough_addition_to_the_shifts_beside_the_defect_if_it_were_alone,_with_no_background_or_free_carriers,_as_a_point_charge_in_the_film's_calculated_static_permittivity_eV": -0.21, "mean_seconds_for_one_hole_on_16_vCPUs,_with_the_last_two_starting_from_r²SCAN's_orbitals": {"the start in PBEsol": 208, "r²SCAN": 390, "LAK": 449, "HSE06": 2548}, "run_times": ["r²SCAN ground state, with core levels and field gradients, in VASP, 2 runs (168 to 169 atoms): 394 to 775 s each on 16 vCPUs (AMD EPYC).", "single points with a core hole in r²SCAN, then LAK, then HSE06, in VASP, 2 runs (169 atoms): 3,347 to 3,844 s each on 16 vCPUs (AMD EPYC).", "LAK ground state, with core levels and field gradients, in VASP (169 atoms): 928 s on 16 vCPUs (AMD EPYC).", "HSE06 ground state, with core levels and field gradients, in VASP (169 atoms): 1,853 s on 16 vCPUs (AMD EPYC)."]}